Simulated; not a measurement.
{"formula": "La2PtAg", "space_group": "P4/mmm", "property": "Bader charges", "method": {"name": "r²SCAN, with Bader's analysis of the density", "program": "our DFT code", "known_error": "In our tests on over 100 crystals, our DFT code's and VASP's mean charges of an element differed by 0.01 e in the median, and by about 0.3 e at most, in perchlorates, where our DFT code's match a calculation with all the electrons."}, "notes": ["A Bader charge is not an oxidation state: in a salt it's usually smaller, and in an alloy it also counts how the atoms share the space.", "Our own script averages the atoms' charges, and gives any maximum of the density on a bond between two like atoms of a non-metal or metalloid to those atoms.", "Electrons between the atoms, as in an electride, count as an atom's unless the density has a maximum there.", "The values leave out spin–orbit coupling."], "values": {"mean_charges_e": {"La": 1.42, "Pt": -1.72, "Ag": -1.13}, "mean_basin_volumes_Å3": {"La": 22.7, "Pt": 29.4, "Ag": 29.4}}, "structure": {"cell": {"a": 3.722, "c": 7.52}, "sites": [["La", "2g", 0, 0, 0.2309], ["Pt", "1c", 0.5, 0.5, 0], ["Ag", "1d", 0.5, 0.5, 0.5]], "relaxed_in": "r²SCAN", "starting_structure": "a calculated one from the Alexandria database"}, "ground_state": {"method": "r²SCAN", "program": "our DFT code", "energy_above_hull_meV_per_atom": 79, "magnetic_order": "none"}, "notes_on_the_results": {"notes": ["The remaining notes are on the crystal's structure and ground state.", "The crystal lies 79 meV per atom above another structure of this formula, one built by analogy with a form of La₂CoAg, in space group P2_1/m."]}, "run_times": {"this_property": ["Our DFT code, r²SCAN single point with Bader charges (4 atoms, 1,944 k-points): 34 s on 4 vCPUs (Intel Xeon)."]}}